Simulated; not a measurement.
{"formula": "LiGaO2", "space_group": "Pna2_1", "property": "the elastic constants, and the bulk, shear and Young's moduli", "method": {"name": "small strains, starting from the crystal as relaxed in r²SCAN+rVV10", "program": "our DFT code", "run_in": "r²SCAN+rVV10", "as_run": ["Our DFT code strained the relaxed crystal, in r²SCAN+rVV10."], "in_general": "The cell is strained slightly along each independent direction, its atoms are relaxed, and the elastic constants are read from the stresses, in the ground state's own method and magnetic order. The moduli are Hill's means for a dense polycrystal at 0 K. They say how a perfect crystal gives at first, and nothing of when it yields or breaks. Our DFT code, VASP or ABINIT gives the forces and stresses, and our own scripts fit the constants to them. Outside our DFT code they also relax the atoms, and they correct VASP's stress for its cutoff."}, "notes": ["Our DFT code strained the relaxed crystal, in r²SCAN+rVV10."], "structure": {"cell": {"a": 5.379, "b": 6.324, "c": 4.986}, "sites": [["Li", "4a", 0.0819, 0.1243, 0], ["Ga", "4a", 0.0835, 0.6261, -0.0042], ["O", "4a", 0.0708, 0.614, 0.6247], ["O", "4a", 0.09, 0.1366, 0.6062]], "relaxed_in": "r²SCAN+rVV10", "starting_structure": "a measured one from the Crystallography Open Database"}, "values": {"bulk_modulus_in_GPa": 98, "shear_modulus_in_GPa": 50, "Young's_modulus_in_GPa": 128}, "notes_on_the_results": {"notes": ["Elastic constants in GPa (atoms relaxed under strains of about 1%, x along a and y in the plane of a and b): C₁₁ = 183, C₁₂ = 76.7, C₁₃ = 59.9, C₂₂ = 151, C₂₃ = 58.4, C₃₃ = 165, C₄₄ = 52.7, C₅₅ = 44.5, C₆₆ = 53.0.", "A polycrystal, by Hill's mean: bulk modulus 98.4 GPa, shear modulus 50.0 GPa, Young's modulus 128 GPa, Poisson's ratio 0.28."]}, "run_times": {"this_calculation": ["Our DFT code, r²SCAN+rVV10 relaxation in a fixed cell for the elastic constants, 7 runs (16 atoms, 120 k-points): from 16 s (3 steps) to 44 s (6 steps) on 16 vCPUs (AMD EPYC), summing to 3.8 min."]}}